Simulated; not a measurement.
{"formula": "BaMg2Si2O7", "space_group": "C2/c", "property": "electronic permittivity and Born charges", "method": {"name": "HSE06 perturbation theory, with the ions held, on the structure from r²SCAN", "program": "dft", "known_error": "In our tests of HSE06 on 19 crystals without moments, the electronic permittivity was typically 2% from the measured one, and at worst 35% too low."}, "notes": ["The indices and the reflectance, at normal incidence, hold well below the gap and above the vibrations, and the polarisability is by Clausius and Mossotti's relation. A single permittivity is a mean over directions, and the single index and the reflectance follow from the mean electronic permittivity. The principal indices are listed lowest first, and the birefringence is their spread.", "Tensors have x along a and y in the plane of a and b, and a Born tensor is that of the atom at its site's listed position, with a row for each direction of the field. An element's sites are numbered in the structure's order.", "The structure's stability wasn't tested in HSE06.", "The remaining notes are on the crystal's structure and ground state.", "The gap in r²SCAN is typically 20 to 30% too narrow, by our tests."], "structure": {"cell": {"a": 7.245, "b": 12.688, "c": 13.755, "beta": 90.21}, "sites": [["Ba", "8f", 0.1996, 0.0179, 0.1204], ["Mg", "4e", 0, 0.2293, 0.25], ["Mg", "4e", 0, 0.7691, 0.25], ["Mg", "8f", 0.0391, 0.235, 0.5095], ["Si", "8f", 0.1762, 0.3957, 0.6207], ["Si", "8f", 0.2142, 0.3729, 0.1337], ["O", "8f", 0.0049, 0.3204, 0.8654], ["O", "8f", 0.0762, 0.2741, 0.1138], ["O", "8f", 0.0911, 0.483, 0.1204], ["O", "8f", 0.1148, 0.1158, 0.9408], ["O", "8f", 0.1704, 0.1151, 0.2957], ["O", "8f", 0.222, 0.1418, 0.7536], ["O", "8f", 0.2514, 0.1394, 0.486]], "relaxed_in": "r²SCAN", "starting_structure": "a measured one from the Crystallography Open Database"}, "values": {"electronic_permittivity": 2.68, "refractive_index": 1.64, "principal_refractive_indices": [1.625, 1.64, 1.643], "birefringence": 0.018, "reflectance_below_the_gap": 0.058, "electronic_polarisability_Å3_per_formula_unit": 13.5, "electronic_permittivity_tensor": [[2.64, 0, 0.01], [0, 2.69, 0], [0.01, 0, 2.7]], "born_charges_e": [{"site": "Ba", "mean": 2.67, "tensor": [[2.54, 0.07, 0.03], [0.01, 2.56, 0.1], [0.02, 0.09, 2.9]]}, {"site": "Mg1", "mean": 2.08, "tensor": [[2.16, 0, -0.14], [0, 2.12, 0], [-0.04, 0, 1.97]]}, {"site": "Mg2", "mean": 1.97, "tensor": [[1.93, 0, 0.02], [0, 2.02, 0], [0.13, 0, 1.94]]}, {"site": "Mg3", "mean": 2.0, "tensor": [[1.96, 0.13, 0.04], [0.06, 2.11, 0.04], [-0.07, 0.08, 1.94]]}, {"site": "Si1", "mean": 2.91, "tensor": [[2.82, 0.12, 0.07], [-0.02, 2.95, 0.08], [0.11, 0.13, 2.95]]}, {"site": "Si2", "mean": 2.95, "tensor": [[2.79, 0, -0.06], [-0.03, 3.17, -0.14], [-0.06, -0.15, 2.89]]}, {"site": "O1", "mean": -1.76, "tensor": [[-1.9, 0.34, 0.09], [0.35, -1.81, -0.06], [0.12, -0.06, -1.56]]}, {"site": "O2", "mean": -1.76, "tensor": [[-1.68, -0.45, -0.13], [-0.5, -1.92, -0.1], [-0.14, -0.1, -1.67]]}, {"site": "O3", "mean": -1.78, "tensor": [[-1.65, 0.2, -0.04], [0.16, -2.57, 0.08], [-0.05, 0.09, -1.12]]}, {"site": "O4", "mean": -1.84, "tensor": [[-1.95, 0.02, 0.32], [0.06, -1.62, 0.08], [0.36, 0.1, -1.95]]}, {"site": "O5", "mean": -1.83, "tensor": [[-1.86, 0.09, -0.35], [0.13, -1.55, 0], [-0.39, -0.01, -2.07]]}, {"site": "O6", "mean": -1.79, "tensor": [[-1.54, 0.02, -0.23], [0.03, -1.66, -0.03], [-0.23, -0.08, -2.17]]}, {"site": "O7", "mean": -1.8, "tensor": [[-1.59, -0.01, 0.31], [0.03, -1.73, -0.09], [0.29, -0.1, -2.09]]}]}, "ground_state": {"method": "r²SCAN", "program": "dft", "energy_above_hull_meV_per_atom": 3, "magnetic_order": "none"}, "run_times": {"this_property": ["HSE06 single point (48 atoms, 4 k-points): 19 s on 16 vCPUs (AMD EPYC).", "HSE06 DFPT permittivity and Born charges with their ground state (48 atoms, 4 k-points, further k-points of its own for the field's response): 2.6 min on 16 vCPUs (AMD EPYC).", "Together these used 47 vCPU-minutes."]}}